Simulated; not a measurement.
{"subject": "A step of wet etching: the Ge–Si bond of Ge(SiH₃)(OH)₂–SiH₃, attacked in water by H₂O₂ with NH₃, as an oxidant, with 3 further water molecules", "context": "The cluster is a free molecule that stands for one site of SiGe, with no lattice to hold it. The etchant is met in the SC-1 clean. Clusters and etchants are crossed systematically, so this needn't be a workable etch, and one step's rate isn't a film's etch rate.", "cluster_smiles": "[OH][Ge:1]([OH])([SiH3])[SiH3:2]", "etchant_smiles": "[OH:3][OH:4].N", "numbered_atoms": "1 is the centre, 2 leaves it, and 3 or an atom like it attacks, and parts from 4. Protons on N, O, S and halogens are free to move, so the names are of the starting forms.", "total_charge": 0, "method": {"search": "A learned potential (OrbMol-v2), with a correction for the solvent that we fitted to DFT, searched at random for the complexes, intermediates and saddles, with protons passing directly or by way of the other molecules. It kept only paths on which the named etchant breaks the named bond, though a water may bind the centre too, and which leave the cluster's other bonds whole. So an attack by another of the molecules, on another bond or on a capping group may be faster. Most of that search ran on a quicker network that we taught to copy the potential, which then refined the lowest. A further search sought only a 1,2-shift, in which the oxidant's O binds one end of the bond, and the other end moves on to it as the oxidant splits. All structures are closed shells, so no path by way of radicals, or of the solid's own electrons and holes, was searched.", "structures_and_vibrations": "B3LYP-D4 in PySCF, in a C-PCM continuum of water with SMD's radii (but at least 2 Å for metals), then converged the lowest candidates, followed each saddle downhill to both its ends by relaxations in short steps, and gave the vibrations, by differences of its forces. Its basis is def2-SVP on H to F, and def2-TZVP on heavier atoms without the main groups' f functions, with diffuse functions on N, chalcogens and halogens. Every structure, vibration and energy here is from DFT or beyond. ", "energies": "Final energies are single points by PySCF, in the def2-TZVPD basis with density fitting, in SMD's continuum of water at 25 °C, with SMD18's radii for Br and I and at least 2 Å for each metal. Elements past Kr have def2's scalar-relativistic core potentials, and there is no other relativity, no spin–orbit coupling and no counterpoise correction. The second continuum is C-PCM, with 1.2 times the van der Waals radii (1.32 Å for H, and at least 2.4 Å for metals) and no surface tensions. The values in a vacuum are on the same structures. There most ions with two or more negative charges don't bind their last electrons, which only the basis holds in. CCSD(T) is a composite estimate of its basis limit in a vacuum, with ωB97M-V's solvation energy added: Hartree–Fock in quadruple zeta, MP2's correlation extrapolated from triple and quadruple zeta (both by PySCF), and Psi4's DLPNO-CCSD(T) less its local MP2 in triple zeta, with its normal cut-offs, but for a tight one on pairs and looser ones on triples. The bases are jun-cc-pV(n+d)Z for H, B to F and Al to Cl, cc-pwCVnZ for the d block, and aug-cc-pwCVnZ less its highest diffuse shell for the heavier p block, with core potentials from Cu on. The d block's outer cores and the heavier p block's d shells are correlated, and other cores are frozen. On 14 small reactions of ours, the local approximation was 0.014 eV (0.6% of their mean size) from canonical CCSD(T) on average, and at most 0.04 eV (3%), and bound every complex a little too weakly.", "charges_and_bond_orders": "Charges, Wiberg's bond orders (both in intrinsic atomic orbitals) and frontier levels are ωB97M-V's in SMD. Atoms are numbered by their lines in that point's own structure, and angles are in degrees.", "free_energies": "A free energy adds to each method's energy the zero-point and thermal terms of a rigid rotor and harmonic oscillator, with Grimme's free-rotor entropy for soft modes, at 1 mol/L. Each state is the lowest arrangement that was found for it, with no symmetry number or entropy of conformers, so values are for one bond. Changes of conformer and of hydrogen bonds, the moves of protons away from an intermediate's centre or within the reactants' and products' complexes, and a metal's uptake of water are all taken to be fast.", "barriers_and_rates": "The barrier is the largest rise in free energy along the path, from the separate reactants, their complex, or any intermediate that is reached before that rise's top. B3LYP-D4, with estimated thermal terms, judges which minima off the path are so reached. But where such a minimum seemed deep enough to raise the barrier, and its way in lay within about 30 kJ/mol of that top, ωB97M-V at 25 °C settles it for all methods. Every method's barrier is along the path that is lowest by ωB97M-V, which needn't be its own lowest. Rates are Eyring's, with no tunnelling or recrossing. The continuum is that of pure water at 25 °C at every temperature, which is a rough stand-in for a hot or concentrated bath, and its own entropy is counted in the energy. Bringing molecules together costs a gas's entropy here, so a barrier from the separate reactants probably grows too fast with temperature, by roughly 15 kJ/mol in 100 K, and these rates give no reliable activation energy."}, "known_errors": "These calculations missed their check against measurements, in every method. On 31 measured rates of molecules in water, ωB97M-V's barriers are 13 kJ/mol (17%) off on average, which is over a hundredfold in rate. It orders 49 of 53 clearly different pairs of molecules' rates rightly, but its differences are about as far off as the measured ones are large. Against 19 etch rates of Si, Ge and their compounds, each taken as one site's barrier, it's 27 kJ/mol (30%) off, and orders only 16 of 21 clear pairs rightly, so it doesn't predict selectivities. Its 22 activation energies are 30 kJ/mol (51%) too low on average. No molecule tested an oxidation, fluoride's attack on Si, or any bond of Si or Ge but Si–O, and nothing tested HfO₂, ZrO₂, a low-k film or any III–V compound but AlN. For bonds of Ge, ωB97M-V rightly makes SiGe slower than Si in TMAH, but with a barrier 40 kJ/mol (46%) too high. That of Ge in H₂O₂ is 57 (83%) too high, which wrongly makes it slower than Si there, though it really etches far faster. In our oxidations by peroxides, ωB97M-V is on average 14 kJ/mol (about 12% of the barrier) above CCSD(T) at 100 highest saddles whose O–O is over 1.7 Å, by up to 49, but on average level with it at 292 shorter ones. So a barrier with a long O–O is probably too high, and its choice between two mechanisms with unlike O–O lengths is unreliable. The products' complex is the lowest oxidised form that was found, which may lie further steps beyond the last saddle. In our own tests, three new searches in place of the one, with an earlier and less thorough way of following them up, moved 102 barriers by 4 kJ/mol (6%) on average, 13 of them by over 10, and by at most 26. Converging and vibrating the structures again in a triple-zeta basis on every atom moved 21 smaller cases' barriers by 1.2 kJ/mol (1.4%) on average, and by at most 4. The forces leave out the grid's response. Adding it, on a finer grid, moved 34 structures' free energies by 0.3 kJ/mol on average (0.4% of a typical barrier), and by at most 3.", "separate_reactants": {"about": "The zero of every level is the cluster alone at 1 mol/L, and the etchant together with its waters at 1 mol/L, each in the continuum. That leaves out the coming together of NH₃ and H₂O₂ from a dilute bath, whose free energy is +3 kJ/mol by ωB97M-V at 1 mol/L, from three waters round each.", "cluster": {"centre": "Ge2", "centre's_charge": 0.85, "centre's_neighbours": [{"atoms": "Ge2–Si5", "group": "SiH₃, which leaves", "length_ang": 2.409, "bond_order": 0.93, "charge": 0.41}, {"atoms": "Ge2–O1", "group": "OH", "length_ang": 1.83, "bond_order": 0.74, "charge": -0.89, "hydrogen_bonds_accepted": 0, "angle_from_the_leaving_atom": 109}, {"atoms": "Ge2–O3", "group": "OH", "length_ang": 1.83, "bond_order": 0.74, "charge": -0.89, "hydrogen_bonds_accepted": 0, "angle_from_the_leaving_atom": 110}, {"atoms": "Ge2–Si4", "group": "SiH₃", "length_ang": 2.398, "bond_order": 0.96, "charge": 0.44, "angle_from_the_leaving_atom": 123}], "highest_filled_eV": -9.511, "lowest_empty_eV": 0.824}, "etchant_with_its_waters": {"molecules": "H₂O₂ + NH₃ + 3 H₂O", "highest_filled_eV": -10.094}}, "mechanism": "oxidation in several steps", "lowest_path_found": [{"point": "the reactants' complex", "molecules": "GeSi₂H₈O₂ + H₂O₂ + NH₃ + 3 H₂O", "free_energy_at_25_C_kJ_per_mol": {"ωB97M-V": 20.0, "PBE0-D3(BJ)": 14.8, "r²SCAN-D4": 13.3, "LC-ωPBE-D3(BJ)": 21.0, "ωB97M-V in C-PCM": 18.5}, "energy_without_thermal_terms_by_ωB97M-V_kJ_per_mol": -44.7, "centre": "Ge2", "centre's_charge": 0.84, "centre's_neighbours": [{"atoms": "Ge2–Si5", "group": "SiH₃, which leaves", "length_ang": 2.403, "bond_order": 0.94, "charge": 0.43}, {"atoms": "Ge2–O1", "group": "OH", "length_ang": 1.834, "bond_order": 0.72, "charge": -0.86, "hydrogen_bonds_accepted": 1, "angle_from_the_leaving_atom": 108}, {"atoms": "Ge2–O3", "group": "OH", "length_ang": 1.827, "bond_order": 0.76, "charge": -0.85, "hydrogen_bonds_accepted": 1, "angle_from_the_leaving_atom": 103}, {"atoms": "Ge2–Si4", "group": "SiH₃", "length_ang": 2.407, "bond_order": 0.94, "charge": 0.42, "angle_from_the_leaving_atom": 123}]}, {"point": "saddle 1", "what": "Between the two ends of its descents, Si5–O6 forms and H23 moves from O6 to N8.", "unstable_mode_per_cm": "711i", "that_mode_mostly_changes": ["O6–H23", "N8–H23"], "free_energy_at_25_C_kJ_per_mol": {"ωB97M-V": 39.6, "PBE0-D3(BJ)": 37.2, "r²SCAN-D4": 32.5, "LC-ωPBE-D3(BJ)": 39.7, "ωB97M-V in C-PCM": 44.5}, "energy_without_thermal_terms_by_ωB97M-V_kJ_per_mol": -8.7, "centre": "Ge2", "centre's_charge": 0.84, "centre's_neighbours": [{"atoms": "Ge2–Si5", "group": "SiH₃, which leaves", "length_ang": 2.402, "bond_order": 0.94, "charge": 0.46}, {"atoms": "Ge2–O1", "group": "OH", "length_ang": 1.85, "bond_order": 0.69, "charge": -0.81, "hydrogen_bonds_accepted": 2, "angle_from_the_leaving_atom": 112}, {"atoms": "Ge2–O3", "group": "OH", "length_ang": 1.828, "bond_order": 0.74, "charge": -0.83, "hydrogen_bonds_accepted": 1, "angle_from_the_leaving_atom": 104}, {"atoms": "Ge2–Si4", "group": "SiH₃", "length_ang": 2.414, "bond_order": 0.94, "charge": 0.42, "angle_from_the_leaving_atom": 121}], "other_changing_bonds": [{"atoms": "Si5–O6", "length_ang": 2.794, "bond_order": 0.06}, {"atoms": "O6–H23", "length_ang": 1.254, "bond_order": 0.39}, {"atoms": "N8–H23", "length_ang": 1.248, "bond_order": 0.48}]}, {"point": "intermediate 1", "what": "an intermediate with the bond whole", "molecules": "GeSi₂H₉O₄⁻ + NH₄⁺ + 3 H₂O", "free_energy_at_25_C_kJ_per_mol": {"ωB97M-V": 23.3, "PBE0-D3(BJ)": 26.8, "r²SCAN-D4": 19.2, "LC-ωPBE-D3(BJ)": 43.2, "ωB97M-V in C-PCM": 21.0}, "energy_without_thermal_terms_by_ωB97M-V_kJ_per_mol": -53.2, "centre": "Ge2", "centre's_charge": 0.55, "centre's_neighbours": [{"atoms": "Ge2–Si5", "group": "SiH₃(O), which leaves", "length_ang": 2.776, "bond_order": 0.47, "charge": 0.81}, {"atoms": "Ge2–O1", "group": "OH", "length_ang": 1.91, "bond_order": 0.67, "charge": -0.86, "hydrogen_bonds_accepted": 1, "angle_from_the_leaving_atom": 104}, {"atoms": "Ge2–O3", "group": "OH", "length_ang": 1.916, "bond_order": 0.66, "charge": -0.86, "hydrogen_bonds_accepted": 1, "angle_from_the_leaving_atom": 100}, {"atoms": "Ge2–Si4", "group": "SiH₃", "length_ang": 2.465, "bond_order": 0.94, "charge": 0.33, "angle_from_the_leaving_atom": 149}]}, {"point": "saddle 2", "what": "Between the two ends of its descents, Ge2–Si5 breaks.", "unstable_mode_per_cm": "34i", "that_mode_mostly_changes": ["Ge2–Si5"], "free_energy_at_25_C_kJ_per_mol": {"ωB97M-V": 46.2, "PBE0-D3(BJ)": 49.0, "r²SCAN-D4": 34.5, "LC-ωPBE-D3(BJ)": 71.8, "ωB97M-V in C-PCM": 45.4}, "energy_without_thermal_terms_by_ωB97M-V_kJ_per_mol": -28.0, "centre": "Ge2", "centre's_charge": 0.54, "centre's_neighbours": [{"atoms": "Ge2–Si5", "group": "SiH₃(O), which leaves", "length_ang": 2.89, "bond_order": 0.33, "charge": 0.86}, {"atoms": "Ge2–O1", "group": "OH", "length_ang": 1.89, "bond_order": 0.71, "charge": -0.92, "hydrogen_bonds_accepted": 0, "angle_from_the_leaving_atom": 108}, {"atoms": "Ge2–O3", "group": "OH", "length_ang": 1.939, "bond_order": 0.61, "charge": -0.81, "hydrogen_bonds_accepted": 2, "angle_from_the_leaving_atom": 106}, {"atoms": "Ge2–Si4", "group": "SiH₃", "length_ang": 2.465, "bond_order": 0.94, "charge": 0.33, "angle_from_the_leaving_atom": 144}]}, {"point": "intermediate 2", "what": "an intermediate with the bond broken and nothing in its place", "molecules": "GeSiH₅O₂⁻ + SiH₄O₂ + NH₄⁺ + 3 H₂O", "free_energy_at_25_C_kJ_per_mol": {"ωB97M-V": 15.7, "PBE0-D3(BJ)": 26.9, "r²SCAN-D4": 16.7, "LC-ωPBE-D3(BJ)": 46.4, "ωB97M-V in C-PCM": 8.1}, "energy_without_thermal_terms_by_ωB97M-V_kJ_per_mol": -56.9, "centre": "Ge2", "centre's_charge": 0.36, "centre's_neighbours": [{"atoms": "Ge2–Si5", "group": "SiH₃(O), which leaves", "length_ang": 4.386, "bond_order": 0, "charge": 1.01}, {"atoms": "Ge2–O1", "group": "OH", "length_ang": 1.974, "bond_order": 0.6, "charge": -0.82, "hydrogen_bonds_accepted": 2, "angle_from_the_leaving_atom": 80}, {"atoms": "Ge2–O3", "group": "OH", "length_ang": 1.926, "bond_order": 0.67, "charge": -0.86, "hydrogen_bonds_accepted": 1, "angle_from_the_leaving_atom": 67}, {"atoms": "Ge2–Si4", "group": "SiH₃", "length_ang": 2.507, "bond_order": 0.97, "charge": 0.29, "angle_from_the_leaving_atom": 156}]}, {"point": "saddle 3", "what": "Between the two ends of its descents, Ge2–O7 forms, O6–O7 breaks and H29 moves from N8 to O6.", "unstable_mode_per_cm": "63i", "that_mode_mostly_changes": ["Ge2–O7"], "free_energy_at_25_C_kJ_per_mol": {"ωB97M-V": 47.9, "PBE0-D3(BJ)": 52.5, "r²SCAN-D4": 35.3, "LC-ωPBE-D3(BJ)": 79.0, "ωB97M-V in C-PCM": 45.3}, "energy_without_thermal_terms_by_ωB97M-V_kJ_per_mol": -23.9, "centre": "Ge2", "centre's_charge": 0.52, "centre's_neighbours": [{"atoms": "Ge2–Si5", "group": "SiH₃(O), which leaves", "length_ang": 3.034, "bond_order": 0.25, "charge": 0.9}, {"atoms": "Ge2–O1", "group": "OH", "length_ang": 1.949, "bond_order": 0.59, "charge": -0.81, "hydrogen_bonds_accepted": 2, "angle_from_the_leaving_atom": 107}, {"atoms": "Ge2–O3", "group": "OH", "length_ang": 1.902, "bond_order": 0.69, "charge": -0.92, "hydrogen_bonds_accepted": 0, "angle_from_the_leaving_atom": 129}, {"atoms": "Ge2–Si4", "group": "SiH₃", "length_ang": 2.474, "bond_order": 0.95, "charge": 0.31, "angle_from_the_leaving_atom": 126}, {"atoms": "Ge2–O7", "group": "O(O)(Si)", "length_ang": 2.697, "bond_order": 0.11, "charge": -0.57, "hydrogen_bonds_accepted": 0, "angle_from_the_leaving_atom": 34}], "other_changing_bonds": [{"atoms": "O6–O7", "length_ang": 1.513, "bond_order": 0.93}]}, {"point": "the products' complex", "molecules": "GeSiH₆O₃ + SiH₃O⁻ + NH₄⁺ + 3 H₂O", "free_energy_at_25_C_kJ_per_mol": {"ωB97M-V": -427.4, "PBE0-D3(BJ)": -415.3, "r²SCAN-D4": -429.9, "LC-ωPBE-D3(BJ)": -423.1, "ωB97M-V in C-PCM": -424.8}, "energy_without_thermal_terms_by_ωB97M-V_kJ_per_mol": -498.5, "centre": "Ge2", "centre's_charge": 1.33, "centre's_neighbours": [{"atoms": "Ge2–Si5", "group": "SiH₃(O), which leaves", "length_ang": 4.465, "bond_order": 0, "charge": 1.01}, {"atoms": "Ge2–O1", "group": "OH", "length_ang": 1.823, "bond_order": 0.7, "charge": -0.86, "hydrogen_bonds_accepted": 1}, {"atoms": "Ge2–O3", "group": "OH", "length_ang": 1.78, "bond_order": 0.8, "charge": -0.87, "hydrogen_bonds_accepted": 1}, {"atoms": "Ge2–Si4", "group": "SiH₃", "length_ang": 2.399, "bond_order": 0.9, "charge": 0.4}, {"atoms": "Ge2–O6", "group": "OH", "length_ang": 1.802, "bond_order": 0.76, "charge": -0.88, "hydrogen_bonds_accepted": 0}]}], "barrier": {"at_25_C_kJ_per_mol": {"ωB97M-V": 47.9, "PBE0-D3(BJ)": 52.5, "r²SCAN-D4": 35.3, "LC-ωPBE-D3(BJ)": 79.0, "ωB97M-V in C-PCM": 45.4}, "range_over_the_methods_kJ_per_mol": 43.7, "that_range_as_percent_of_ωB97M-V's_barrier": 91, "by_ωB97M-V_it_runs": "from the separate reactants to saddle 3", "its_parts_by_ωB97M-V_kJ_per_mol": {"energy_in_a_vacuum": -21.3, "the_continuum": -2.6, "zero_point_energy": 12.0, "thermal_enthalpy": -2.9, "minus_T_times_entropy": 62.7}, "the_same_rise_by_the_structures'_B3LYP-D4_kJ_per_mol": 40.5}, "rates": [{"celsius": 25, "barrier_by_ωB97M-V_kJ_per_mol": 47.9, "log10_of_the_rate_per_second_with_1_mol_per_L_of_etchant_with_its_parts_together": {"ωB97M-V": 4.4, "PBE0-D3(BJ)": 3.6, "r²SCAN-D4": 6.6, "LC-ωPBE-D3(BJ)": -1.0, "ωB97M-V in C-PCM": 4.8}}, {"celsius": 80, "barrier_by_ωB97M-V_kJ_per_mol": 59.5, "log10_of_the_rate_per_second_with_1_mol_per_L_of_etchant_with_its_parts_together": {"ωB97M-V": 4.1, "PBE0-D3(BJ)": 3.4, "r²SCAN-D4": 5.9, "LC-ωPBE-D3(BJ)": -0.5, "ωB97M-V in C-PCM": 4.4}}], "another_path": {"mechanism": "oxidation in several steps", "points": ["the reactants' complex", "saddle 1", "intermediate 1", {"point": "saddle 4", "what": "Between the two ends of its descents, Ge2–O7 forms, Ge2–Si5 breaks, O6–O7 breaks and H29 moves from N8 to O6.", "unstable_mode_per_cm": "271i", "that_mode_mostly_changes": ["O6–O7", "Ge2–O7"], "free_energy_at_25_C_kJ_per_mol": {"ωB97M-V": 53.6, "PBE0-D3(BJ)": 49.3, "r²SCAN-D4": 22.1, "LC-ωPBE-D3(BJ)": 80.5, "ωB97M-V in C-PCM": 52.5}, "energy_without_thermal_terms_by_ωB97M-V_kJ_per_mol": -15.7, "centre": "Ge2", "centre's_charge": 0.66, "centre's_neighbours": [{"atoms": "Ge2–Si5", "group": "SiH₃(O), which leaves", "length_ang": 2.675, "bond_order": 0.48, "charge": 0.79}, {"atoms": "Ge2–O1", "group": "OH", "length_ang": 1.904, "bond_order": 0.63, "charge": -0.81, "hydrogen_bonds_accepted": 2, "angle_from_the_leaving_atom": 111}, {"atoms": "Ge2–O3", "group": "OH", "length_ang": 1.868, "bond_order": 0.71, "charge": -0.9, "hydrogen_bonds_accepted": 0, "angle_from_the_leaving_atom": 104}, {"atoms": "Ge2–Si4", "group": "SiH₃", "length_ang": 2.445, "bond_order": 0.94, "charge": 0.37, "angle_from_the_leaving_atom": 136}, {"atoms": "Ge2–O7", "group": "O(O)(Si)", "length_ang": 2.682, "bond_order": 0.14, "charge": -0.56, "hydrogen_bonds_accepted": 1, "angle_from_the_leaving_atom": 38}], "other_changing_bonds": [{"atoms": "O6–O7", "length_ang": 1.576, "bond_order": 0.86}, {"atoms": "O6–H29", "length_ang": 1.823, "bond_order": 0.07}]}, "the products' complex"], "barrier_at_25_C_kJ_per_mol": {"ωB97M-V": 53.6, "PBE0-D3(BJ)": 49.3, "r²SCAN-D4": 32.5, "LC-ωPBE-D3(BJ)": 80.5, "ωB97M-V in C-PCM": 52.5}}, "rival_saddles": [{"between_the_same_states_as": "saddle 3", "point": "saddle 5", "what": "Between the two ends of its descents, Ge2–O7 forms, Si5–O6 forms and O6–O7 breaks.", "unstable_mode_per_cm": "438i", "that_mode_mostly_changes": ["O6–O7", "Ge2–O7"], "free_energy_at_25_C_kJ_per_mol": {"ωB97M-V": 65.2, "PBE0-D3(BJ)": 70.8, "r²SCAN-D4": 38.7, "LC-ωPBE-D3(BJ)": 106.9, "ωB97M-V in C-PCM": 66.7}, "energy_without_thermal_terms_by_ωB97M-V_kJ_per_mol": -2.0, "centre": "Ge2", "centre's_charge": 0.44, "centre's_neighbours": [{"atoms": "Ge2–Si5", "group": "SiH₃(O), which leaves", "length_ang": 3.569, "bond_order": 0.05, "charge": 0.98}, {"atoms": "Ge2–O1", "group": "OH", "length_ang": 1.971, "bond_order": 0.58, "charge": -0.82, "hydrogen_bonds_accepted": 2, "angle_from_the_leaving_atom": 78}, {"atoms": "Ge2–O3", "group": "OH", "length_ang": 1.897, "bond_order": 0.7, "charge": -0.87, "hydrogen_bonds_accepted": 1, "angle_from_the_leaving_atom": 109}, {"atoms": "Ge2–Si4", "group": "SiH₃", "length_ang": 2.51, "bond_order": 0.93, "charge": 0.28, "angle_from_the_leaving_atom": 157}, {"atoms": "Ge2–O7", "group": "O(O)(Si)", "length_ang": 2.749, "bond_order": 0.12, "charge": -0.53, "hydrogen_bonds_accepted": 0, "angle_from_the_leaving_atom": 28}], "other_changing_bonds": [{"atoms": "Si5–O6", "length_ang": 2.473, "bond_order": 0.05}, {"atoms": "O6–O7", "length_ang": 1.601, "bond_order": 0.9}]}], "net_reaction": {"about": "That bond's reaction with the neutral reagent, between separate molecules in the continuum with no explicit water, each at 1 mol/L but for water, which is pure. The path's own products may differ from these, as by taking up water. Against eight measured equilibria, ωB97M-V's net reactions are 28 kJ/mol (109%) too favourable for the four in which HF replaces a borate's OH, and 6 (47%) off on average for the rest.", "smiles": "OO + [OH][Ge]([OH])([SiH3])[SiH3] >> O + [OH][Ge]([OH])([SiH3])[O][SiH3]", "free_energy_at_25_C_kJ_per_mol": {"ωB97M-V": -456.6, "PBE0-D3(BJ)": -434.8, "r²SCAN-D4": -448.8, "LC-ωPBE-D3(BJ)": -449.6, "CCSD(T)": -465.3, "ωB97M-V in C-PCM": -457.1}, "energy_without_thermal_terms_by_ωB97M-V_kJ_per_mol": -472.5}, "other_saddles_or_held_points": {"about": "These are the structures' own B3LYP-D4 energies, with no thermal terms, above the reactants' complex. None is on the paths above.", "list": [{"between": ["the products' complex", "an intermediate with the bond broken and nothing in its place, after the oxidant has split"], "is_a_saddle": false, "energy_kJ_per_mol": -305.5, "changing_bonds_ang": ["Ge–O 3.46"]}, {"between": ["an intermediate with the bond broken and nothing in its place, after the oxidant has split", "an intermediate with the bond broken and nothing in its place, after the oxidant has split"], "is_a_saddle": true, "energy_kJ_per_mol": -300.2, "changing_bonds_ang": ["O–H 1.18", "O–H 1.24"]}, {"between": ["an intermediate with the bond broken and nothing in its place, after the oxidant has split", "an intermediate with the bond broken and nothing in its place, after the oxidant has split"], "is_a_saddle": true, "energy_kJ_per_mol": -280.6, "changing_bonds_ang": ["O–H 1.12", "N–H 1.41"]}, {"between": ["an intermediate with the bond broken and nothing in its place, after the oxidant has split", "an intermediate with the bond broken and nothing in its place, after the oxidant has split"], "is_a_saddle": true, "energy_kJ_per_mol": -272.7, "changing_bonds_ang": ["O–H 1.25", "O–H 1.18", "O–H 1.06", "N–H 1.55"]}, {"between": ["the products' complex", "an intermediate with the bond broken and nothing in its place, after the oxidant has split"], "is_a_saddle": true, "energy_kJ_per_mol": -239.3, "changing_bonds_ang": ["Ge–N 3.48", "N–H 2.66"]}, {"between": ["the products' complex", "intermediate 2"], "is_a_saddle": true, "energy_kJ_per_mol": 34.7, "changing_bonds_ang": ["Ge–O 2.56", "O–O 1.60"]}, {"between": ["the products' complex", "an adduct"], "is_a_saddle": true, "energy_kJ_per_mol": 73.4, "changing_bonds_ang": ["Ge–Si 2.53", "Si–O 2.33", "O–O 1.66"]}, {"between": ["intermediate 2", "an intermediate with the bond broken and nothing in its place, after the oxidant has split"], "is_a_saddle": true, "energy_kJ_per_mol": 95.1, "changing_bonds_ang": ["O–O 1.85", "O–H 1.74", "O–H 1.87"]}]}, "starts_in_the_search": 14635, "series": ["Ge–SiH₃, with OH or SiH₃ on the centre, in which what changes is the number of SiH₃ groups on the centre", "Ge(SiH₃)–SiH₃, with H or OH on the centre, in which what changes is the number of OH groups on the centre", "Ge(SiH₃)–SiH₃, with OH or F on the centre, in which what changes is the number of F groups on the centre", "M(OH)₂ with two M′H₃ groups, one of which leaves, in which what changes is the elements M and M′", "Ge(SiH₃)(OH)₂–SiH₃ with each etchant"], "structures_ang": {"the separate cluster": ["O -0.869 -1.745 0.795", "Ge -0.064 -0.153 0.389", "O 0.074 0.758 1.970", "Si 2.197 -0.765 -0.128", "Si -1.464 1.079 -1.136", "H -1.830 -1.659 0.901", "H -0.764 1.171 2.234", "H 2.761 -1.532 1.010", "H 2.994 0.466 -0.354", "H 2.204 -1.599 -1.355", "H -0.835 2.392 -1.423", "H -1.609 0.303 -2.392", "H -2.795 1.282 -0.510"], "the reactants' complex": ["O 0.140 1.685 -0.255", "Ge 0.616 1.067 1.404", "O -0.602 -0.253 1.740", "Si 2.834 0.159 1.174", "Si 0.063 2.762 3.014", "O -2.502 0.995 -0.592", "O -2.964 0.464 0.671", "N -2.294 -1.198 -2.056", "O 1.363 0.619 -2.401", "O -0.002 -2.566 0.477", "O 0.814 -2.015 -2.062", "H -0.828 1.528 -0.401", "H -0.380 -1.105 1.276", "H 3.722 1.209 0.617", "H 3.321 -0.250 2.514", "H 2.800 -1.012 0.266", "H 0.364 2.274 4.383", "H 0.858 3.984 2.734", "H -1.385 3.067 2.893", "H -2.427 0.144 -1.184", "H -2.115 0.180 1.116", "H -2.653 -1.082 -3.006", "H -1.324 -1.517 -2.139", "H -2.821 -1.967 -1.635", "H 0.937 1.048 -1.611", "H 2.299 0.861 -2.350", "H -0.804 -3.100 0.375", "H 0.299 -2.373 -0.448", "H 1.585 -2.542 -2.322", "H 1.084 -1.068 -2.192"], "saddle 1": ["O -1.640 0.799 0.725", "Ge -0.244 0.039 1.672", "O 1.175 1.044 1.109", "Si -0.613 0.483 4.017", "Si 0.253 -2.176 0.887", "O -0.610 -1.041 -1.516", "O -1.987 -0.581 -1.591", "N 0.678 0.940 -2.339", "O 3.172 0.348 -0.633", "O -0.506 -3.348 -2.843", "O -0.938 2.999 -0.832", "H -2.415 1.001 1.274", "H 1.171 1.954 1.445", "H 0.534 -0.068 4.780", "H -1.871 -0.171 4.453", "H -0.705 1.950 4.226", "H 1.332 -2.188 -0.124", "H -0.973 -2.902 0.494", "H 0.790 -2.856 2.105", "H 3.151 -0.620 -0.686", "H -2.051 -0.053 -0.758", "H 1.642 0.867 -1.992", "H 0.042 -0.065 -1.959", "H 0.247 1.783 -1.934", "H 2.484 0.572 0.038", "H -0.553 -2.466 -2.374", "H -0.664 -3.141 -3.776", "H 0.699 1.035 -3.357", "H -0.415 3.601 -0.283", "H -1.184 2.261 -0.229"], "intermediate 1": ["O 1.604 -0.192 1.854", "Ge 0.348 -1.579 1.472", "O -1.257 -0.656 1.964", "Si 0.640 -2.916 3.522", "Si 0.102 -1.491 -1.292", "O -0.171 -1.279 -3.031", "O -0.195 0.142 -3.352", "N 1.748 1.894 -2.170", "O -1.815 1.484 0.438", "O 0.931 2.043 0.454", "O -2.397 1.234 -2.257", "H 1.662 0.029 2.796", "H -1.305 -0.431 2.906", "H 1.962 -3.608 3.537", "H -0.399 -3.983 3.633", "H 0.563 -2.108 4.778", "H -1.109 -0.801 -0.809", "H 1.401 -0.795 -1.158", "H 0.103 -2.968 -1.374", "H -1.669 0.682 1.019", "H -1.067 0.472 -2.983", "H 1.464 1.965 -1.151", "H 1.718 2.819 -2.611", "H 1.093 1.247 -2.660", "H -2.388 2.078 0.947", "H 1.221 1.246 0.972", "H -0.049 1.961 0.429", "H 2.702 1.524 -2.238", "H -3.202 0.703 -2.354", "H -2.238 1.283 -1.282"], "saddle 2": ["O 1.738 2.050 2.268", "Ge 0.621 1.439 0.872", "O 1.642 -0.139 0.394", "Si 1.568 2.928 -0.850", "Si -1.836 0.483 2.056", "O -2.650 -1.316 0.220", "O -1.702 -0.197 0.477", "N -1.404 0.428 -2.231", "O -0.690 -3.030 -0.418", "O 0.825 -1.204 -1.932", "O 0.892 -2.358 1.738", "H 1.417 1.702 3.114", "H 2.597 0.030 0.390", "H 1.210 4.361 -0.628", "H 3.058 2.868 -0.958", "H 1.030 2.570 -2.198", "H -0.838 0.094 3.087", "H -2.198 1.919 2.158", "H -3.083 -0.225 2.489", "H -1.981 -2.018 -0.033", "H -1.631 0.423 -1.214", "H -2.180 0.025 -2.766", "H -1.228 1.385 -2.554", "H -0.542 -0.156 -2.341", "H -0.137 -2.923 0.394", "H -0.189 -2.515 -1.088", "H 1.569 -1.376 -2.527", "H 1.213 -0.797 -1.105", "H 1.671 -2.911 1.895", "H 1.238 -1.538 1.291"], "intermediate 2": ["O -0.051 -1.208 -1.304", "Ge 1.348 -1.905 -0.098", "O 1.348 -0.358 1.049", "Si -0.268 -3.074 1.421", "Si 3.492 1.512 -1.819", "O 1.660 2.792 -0.594", "O 2.638 1.736 -0.374", "N -0.734 0.733 2.309", "O -0.468 1.452 -1.257", "O -2.667 -1.461 -0.857", "O -2.741 0.968 0.331", "H 0.217 -1.397 -2.216", "H 1.863 0.357 0.627", "H -0.943 -4.235 0.759", "H -1.376 -2.240 1.990", "H 0.421 -3.665 2.614", "H 4.463 0.456 -1.459", "H 2.567 1.072 -2.887", "H 4.163 2.774 -2.201", "H 0.813 2.267 -0.796", "H -0.474 1.660 2.660", "H -1.540 0.828 1.654", "H -3.627 1.347 0.421", "H -1.007 0.146 3.102", "H -0.267 0.476 -1.279", "H -1.272 1.512 -0.700", "H -1.691 -1.419 -1.075", "H -3.116 -1.498 -1.715", "H -2.854 0.080 -0.103", "H 0.102 0.292 1.797"], "saddle 3": ["O 0.040 -1.592 0.769", "Ge -0.094 -0.118 2.037", "O 0.126 -1.177 3.602", "Si -2.566 -0.089 2.149", "Si 1.682 2.110 0.996", "O 0.438 2.227 -1.370", "O 0.484 1.484 -0.053", "N 1.282 -0.269 -2.500", "O 2.494 -1.592 -0.324", "O -2.064 1.381 -1.842", "O -1.240 -1.201 -1.544", "H -0.278 -2.418 1.168", "H 1.058 -1.170 3.866", "H -3.082 0.666 3.332", "H -3.159 0.584 0.953", "H -3.195 -1.446 2.214", "H 1.181 2.848 2.179", "H 2.313 3.140 0.118", "H 2.777 1.180 1.357", "H -0.519 2.027 -1.588", "H -1.815 -1.955 -1.738", "H 1.884 -0.735 -1.783", "H 1.686 -0.371 -3.436", "H 0.346 -0.715 -2.450", "H 1.610 -1.678 0.130", "H 2.776 -2.500 -0.511", "H -2.647 1.610 -1.102", "H -1.860 0.421 -1.714", "H 1.160 0.734 -2.261", "H -0.819 -1.388 -0.655"], "the products' complex": ["O 0.997 -2.158 -0.843", "Ge 0.786 -0.810 -2.051", "O 0.959 0.646 -1.043", "Si -1.224 -1.033 -3.343", "Si -2.578 1.419 -0.140", "O 2.322 -0.695 -2.987", "O -1.120 1.051 0.450", "N -0.313 -1.269 1.562", "O 1.535 0.230 3.189", "O -0.071 2.301 2.514", "O 3.053 0.403 0.806", "H 0.749 -3.027 -1.200", "H 2.384 -1.359 -3.692", "H -1.411 0.206 -4.131", "H -1.061 -2.207 -4.231", "H -2.341 -1.241 -2.395", "H -3.140 2.665 0.466", "H -3.583 0.338 0.102", "H -2.547 1.641 -1.619", "H 0.425 3.062 2.176", "H -0.749 -0.388 1.153", "H -1.026 -1.879 1.970", "H 0.181 -1.761 0.793", "H 0.366 -0.977 2.289", "H 1.858 0.264 4.101", "H 0.986 1.049 3.056", "H -0.488 1.874 1.702", "H 0.131 0.839 -0.483", "H 2.601 0.322 1.672", "H 2.320 0.494 0.156"], "saddle 4": ["O -0.013 -1.562 0.738", "Ge -0.348 0.009 1.761", "O 0.267 -0.571 3.427", "Si -2.748 -0.166 2.194", "Si 1.337 1.969 1.072", "O 0.755 2.289 -1.653", "O 0.397 1.531 -0.318", "N 1.092 -0.346 -2.644", "O 2.433 -1.509 -0.438", "O -2.302 1.158 -1.140", "O -1.345 -1.442 -1.620", "H -0.236 -2.368 1.230", "H 1.227 -0.446 3.500", "H -3.375 1.183 2.241", "H -3.429 -0.955 1.133", "H -3.015 -0.832 3.501", "H 0.758 2.838 2.137", "H 2.196 2.958 0.303", "H 2.396 1.097 1.666", "H 1.560 2.778 -1.385", "H -1.806 -2.266 -1.832", "H 1.732 -0.790 -1.948", "H 1.423 -0.517 -3.598", "H 0.151 -0.763 -2.505", "H 2.765 -2.412 -0.547", "H 1.573 -1.604 0.050", "H -1.438 1.431 -0.774", "H -2.145 0.216 -1.362", "H 1.044 0.676 -2.452", "H -0.908 -1.585 -0.739"], "saddle 5": ["O -0.757 -0.708 -1.035", "Ge 0.948 -1.357 -0.290", "O 0.563 -0.739 1.461", "Si 0.123 -3.677 0.195", "Si 1.990 1.403 -2.299", "O 2.797 2.458 -0.213", "O 2.303 1.005 -0.669", "N -1.331 1.749 0.047", "O 0.904 2.122 1.748", "O -3.157 -1.507 -0.158", "O -2.010 -0.817 2.353", "H -0.692 -0.654 -2.001", "H 0.818 0.199 1.568", "H -0.154 -4.414 -1.079", "H -1.129 -3.781 1.008", "H 1.147 -4.501 0.912", "H 1.475 0.216 -3.008", "H 0.973 2.479 -2.331", "H 3.249 1.853 -2.933", "H 3.715 2.236 0.029", "H -1.397 2.485 -0.663", "H -1.129 0.816 -0.414", "H -0.559 1.974 0.713", "H -2.218 1.697 0.557", "H 1.656 2.384 1.169", "H 0.943 2.701 2.524", "H -2.270 -1.274 -0.549", "H -3.224 -2.470 -0.236", "H -2.509 -1.078 1.550", "H -1.068 -0.798 2.043"]}, "run_times": ["search by a learned potential (OrbMol-v2) plus a model of solvation, 3 runs (30 atoms): 414 to 1,301 s each on 32 vCPUs (AMD EPYC, Intel Xeon).", "convergence of saddles, with the descents to their ends, by B3LYP-D4 in C-PCM water, in PySCF, 27 runs (30 atoms): 74 to 4,108 s each on 16 vCPUs (AMD EPYC, Intel Xeon).", "relaxation of the lowest candidates by B3LYP-D4 in C-PCM water, in PySCF, 6 runs (30 atoms): 191 to 626 s each on 16 vCPUs (AMD EPYC, Intel Xeon).", "vibrations by B3LYP-D4 in C-PCM water, in PySCF, 10 runs (30 atoms): 679 to 1,158 s each on 32 vCPUs (AMD EPYC, Intel Xeon).", "def2-TZVPD single points in PySCF, in four functionals in SMD water, and in ωB97M-V also in C-PCM and a vacuum, 15 runs (30 atoms): 589 to 1,094 s each on 8 vCPUs (AMD EPYC, Intel Xeon).", "search by a learned potential (OrbMol-v2) plus a model of solvation, 5 runs (13 to 30 atoms): 35 to 1,026 s each on 16 vCPUs (AMD EPYC, Intel Xeon).", "relaxation of the lowest candidates by B3LYP-D4 in C-PCM water, in PySCF, 9 runs (3 to 17 atoms): 17 to 203 s each on 4 vCPUs (AMD EPYC).", "vibrations by B3LYP-D4 in C-PCM water, in PySCF, 4 runs (13 to 17 atoms): 110 to 160 s each on 16 vCPUs (Intel Xeon).", "def2-TZVPD single points in PySCF, in four functionals in SMD water, and in ωB97M-V also in C-PCM and a vacuum, 6 runs (3 to 17 atoms): 18 to 203 s each on 4 vCPUs (AMD EPYC).", "search by a learned potential (OrbMol-v2) plus a model of solvation, 2 runs (3 to 4 atoms): 10 to 60 s each on 4 vCPUs (AMD EPYC).", "vibrations by B3LYP-D4 in C-PCM water, in PySCF, 2 runs (3 to 4 atoms): 7 to 13 s each on 4 vCPUs (AMD EPYC)."]}